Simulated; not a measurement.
{"formula": "Sr2RhSbO6", "space_group": "P2_1/c", "property": "point defect", "of": {"defect": "N on O's site", "site": ["O", "4e", 0.3238, 0.0086, 0.255]}, "method": {"name": "DD-RSH-CAM supercell at one k-point, with the atoms held where r²SCAN left them after a search in PBEsol, and corrected for its size", "program": "VASP 6.6.1, with our DFT code for the band gap and the permittivities, and pydefect 0.10.1 for the correction", "known_error": "Four deep acceptors' levels were 0.4 to 1.2 eV deeper than measured."}, "notes": ["Only the nearest neighbours are listed, so longer bonds may be left out."], "caution": "Some of these results are doubtful; see the notes after them.", "structure": {"cell": {"a": 5.649, "b": 5.61, "c": 9.743, "beta": 125.35}, "sites": [["Sr", "4e", 0.2438, 0.0292, 0.7491], ["Rh", "2a", 0, 0, 0], ["Sb", "2d", 0.5, 0, 0.5], ["O", "4e", 0.1867, 0.2125, 0.464], ["O", "4e", 0.253, 0.7211, 0.464], ["O", "4e", 0.3238, 0.0086, 0.255]], "relaxed_in": "r²SCAN", "starting_structure": "a calculated one from the Alexandria database"}, "values": {"host_band_gap_eV": 2.99, "stable_charges": [1, 0, -1], "transition_levels": [{"charges": "+1/0", "above_valence_band_eV": 0.07, "below_conduction_band_eV": 2.93}, {"charges": "0/-1", "above_valence_band_eV": 2.3, "below_conduction_band_eV": 0.69}]}, "ground_state": {"method": "r²SCAN", "program": "our DFT code", "energy_above_hull_meV_per_atom": 19, "magnetic_order": "none"}, "notes_on_the_results": {"notes": ["Charges from +1 to −1 were calculated, in a supercell of 80 atoms whose images lie 11.2 Å apart. There, at one mean-value k-point, away from Γ, VASP relaxed ten defect structures with PBEsol, and then, with r²SCAN, the best at each charge that the defect held. A relaxation stops, often at its first step in the second functional, once it is predicted to gain under 4 meV more in the first or 8 meV in the second, and that gain is counted. One that runs out of steps may have up to 50 meV left. The size correction (after Kumagai and Oba) uses a static permittivity of 14.4 to 15.7 by axis. Of three sites it is on the one that is lowest at a charge of −1, by 0.00 and 0.07 eV in PBEsol. Its other charges were started only there, and on another site its levels may differ.", "VASP then ran DD-RSH-CAM on four of the defect's structures and on the perfect cell, with the atoms held. Those are the states that were stable in r²SCAN or might become so, and the hybrid hasn't tested any other charge. The valence-band top is the perfect cell's highest level, moved by r²SCAN's step from its k-point to the true top, and the gap of 3.0 eV is DD-RSH-CAM's by our DFT code. These values leave out spin–orbit coupling, which narrows the ground state's gap by 0.04 eV. DD-RSH-CAM's share of exact exchange falls from 100% at short range to 16% at long range, which is the inverse of the crystal's electronic permittivity, and is half way between at 0.3 Å. Where a band edge is made of d levels whose shell isn't full, DD-RSH-CAM's gap can be far too wide: by 1 to 3 eV in the monoxides from MnO to NiO (Liu et al., 2020, J. Phys.: Condens. Matter 32, 015502). In our tests it is 0.7 eV too wide in TiO₂, whose shell is empty, and in LiCoO₂, whose cobalt has no moment, it is 6.5 eV where HSE06 gives 4.2.", "As the Fermi level rises through the gap, the defect's charge goes from +1 to 0, then −1. (+1/0) lies 0.07 eV above the valence-band top and 2.93 eV below the conduction-band bottom. (0/−1) lies 2.30 eV above the valence-band top and 0.69 eV below the conduction-band bottom.", "Counting from the valence-band top, the study from r²SCAN's energies, in HSE06's gap of 2.0 eV, has (+1/0) at 0.76 eV; (0/−1) at 1.69 eV. That puts (+1/0) 1.27 eV and (0/−1) 0.34 eV below HSE06's conduction-band bottom. Not all of that study's levels are settled.", "At a charge of −1, it has 1 Sb at 1.98 Å, 1 Rh at 1.99 Å and 2 Sr at 2.43 to 2.69 Å, where O had 1 Sb at 1.99 Å, 1 Rh at 2.06 Å and 2 Sr at 2.47 to 2.63 Å. At a charge of 0, with one unpaired electron and 69% of the atoms' spin on one N, it has 1 Rh at 1.91 Å, 1 Sb at 2.06 Å and 2 Sr at 2.50 to 2.72 Å, where O had 1 Sb at 1.99 Å, 1 Rh at 2.06 Å and 2 Sr at 2.47 to 2.63 Å. At a charge of +1, it has 1 Rh at 1.90 Å, 1 Sb at 2.06 Å and 2 Sr at 2.51 to 2.74 Å, where O had 1 Sb at 1.99 Å, 1 Rh at 2.06 Å and 2 Sr at 2.47 to 2.63 Å.", "At a charge of +1, DD-RSH-CAM leaves a force of 2.4 eV/Å, net of any in the perfect cell, on an atom, so that state might gain up to some tenths of an eV by relaxing.", "This method has missed carriers that trap themselves on low-spin Co in its oxides, so it may miss one on Rh here, and a level near a band edge may in truth be deeper. Not every starting structure settled in the search for a distortion that traps a hole at a charge of −1, so a lower state at a charge of 0 may have been missed.", "The level (+1/0) lies so near the valence-band top that the charge +1 may not be stable.", "The remaining notes are on the crystal's structure and ground state.", "In our tests on compounds of Rh, Ir, Pd, Pt or Au with oxygen or a halogen, so narrow a gap in r²SCAN was typically 45 to 65% narrower than HSE06's, which may itself be too wide."]}, "run_times": {"this_property": ["Our DFT code, r²SCAN DFPT permittivity and Born charges with their ground state (20 atoms, 96 k-points, further k-points of its own for the field's response): 43 s on 16 vCPUs (AMD EPYC).", "Our DFT code, RPA@r²SCAN dielectric matrix at one q-point with its ground state (20 atoms, 2 k-points, 1,050 empty bands, 150 eV screening cutoff): 29 s on 16 vCPUs (Intel Xeon).", "Our DFT code, DD-RSH-CAM single point (20 atoms, 75 k-points): 2.9 min on 16 vCPUs (Intel Xeon).", "Our DFT code, DD-RSH-CAM's screened stand-in single point with band energies (20 atoms, 75 k-points, bands at 1 k-point): 4.2 min on 16 vCPUs (Intel Xeon).", "Our DFT code, r²SCAN single point (20 atoms, 36 k-points): 11 s on 4 vCPUs (Intel Xeon).", "Our DFT code, HSE06 single point with band energies (20 atoms, 75 k-points, bands at 1 k-point): 3.1 min on 16 vCPUs (Intel Xeon).", "Our DFT code, r²SCAN single point with band energies (20 atoms, 80 k-points, bands at 4 k-points): 16 s on 4 vCPUs (Intel Xeon).", "Our DFT code, r²SCAN DFPT Γ-point phonons, permittivity and Born charges with their ground state (20 atoms, 96 k-points, further k-points of its own for the field's response): 2.6 min on 16 vCPUs (Intel Xeon).", "pydefect, finite-size charge corrections, 18 runs: 2 to 3 s each on 4 vCPUs, summing to 43 s.", "Its runs, timed or not, include those on the perfect crystal, and the semilocal search for the defect's structures."]}}